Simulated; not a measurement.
{"what": "The passage of one Se atom through monolayer h-BN with a 21.8° tilt boundary of pentagons and heptagons, with N–N bonds.", "series": ["Non-metal atoms through monolayer h-BN with a 21.8° tilt boundary of pentagons and heptagons, with N–N bonds (the atom changes)", "Se atoms through openings in monolayer h-BN (the opening changes)"], "method": "Plane-wave PAW DFT in VASP 6.6.1, with Gaussian smearing of 0.01 eV, and a correction of the energy for the cell's dipole. Structures, and every value that names no other method, are from r²SCAN+rVV10 on Γ alone, at its own lattice constant. Structures, paths and vibrations are on quicker settings (450 eV, coarser grids and softer datasets), and the values under energies are single points at 500 eV. At each minimum and top the next lower total moment was tried too. So was the next higher, if the free guest and the empty sheet have that much, if moments were opposed, or if the gap for turning a spin was under 1.2 eV. Where a low-lying state had two or more unpaired electrons on separate atoms, one start with those opposed was tried as well. The values of HSE06+D3(BJ), rev-vdW-DF2, RPBE+D3(0) are single points at those structures, from r²SCAN+rVV10's lowest spin state and any of another total within 0.4 eV, and not their own minima or saddles. D3 is added by the library dftd3, with no three-body term. The periodic cell is neutral, with one guest, and the sheet free-standing, with no substrate or field. Spin is collinear, with no spin–orbit coupling. Energies are static, with no zero-point or thermal terms, except where they say so.", "search": "The learned potential PET-MAD-S 1.6 proposed the structures: it dropped the atom on up to ten spots of each face (or of one, where they're alike) and put it at 16 random places in the sheet, all within 2.3 Å of the defect's middle, and relaxed 8 ways through, of which 1 had its minima relaxed in DFT. The minima and tops given here were then relaxed in r²SCAN+rVV10, with every atom free and the cell fixed, by our own optimiser. A hop's images were roughly relaxed across it, each with a spring to its proposed place, and its saddle was then converged with no spring. A saddle's order was tested only in the guest's own vibrations. The atom was also dropped into the widest channel in r²SCAN+rVV10 itself, and straight over the potential's best landing if that lay within the sheet and no other drop had reached it. The path is the lowest over all those hops, which may be joined through copies by symmetry. Hops that looked far lower than the highest weren't climbed. No path was tried on which the atom stays behind in place of one of the sheet's, or carries one away, so a lower route may exist.", "lab_check": "This kind missed its only measured barrier: r²SCAN+rVV10 gives 4.2 eV for H through flat graphene, four times the 1.0 eV that one lab infers for it (Sun et al., arXiv:1912.09220), perhaps of another process. H's binding to graphene is within 3% of a value inferred from its lifetime on graphite, and Si's bond in graphene's vacancy within 4% of its imaged length. Six of seven observed sites or moments are right. The exception is H on h-BN, which is seen on B in a thin film, and here rests unbonded. Nothing is checked for the chalcogenides, or for a barrier at a defect.", "known_errors": "The search can miss a lower path or minimum. Two random cases that were searched again, harder and from another seed, gave the same within 1 meV, which is too few to say how often. The cell's size is still untested for atoms. The other functionals are at the main one's lattice constant, so part of their spread is strain. In graphene and h-BN, RPBE gains about 0.8 eV for each Å by which the sheet's bonds lengthen in all, which can be most of a low barrier, and rev-vdW-DF2 a third of that. ", "definitions": "A minimum counts if the guest has pulled none of the sheet's atoms from its place and lies within 3.1 Å of the defect's axis, or else only where no other was found. A landing is the lowest such one that an atom dropped from that side relaxed into, which can lie within the sheet, or any lower one on the paths at over 0.5 Å from the middle on that side, if the way from there has the same top. A barrier is the path's top over that landing, so it leaves out the energy to get away again afterwards. The binding energy is the free atom's and the empty sheet's, less that of the deepest minimum that counts, which needn't lie on the path. A height is over the sheet's middle plane, as that lies about the atom. ", "empty_sheet": {"cell": "B48N48", "lattice_constant_A": 2.498, "faces_are_alike": false, "widest_straight_channel_radius_to_the_nuclei_A": 1.57, "buckling_A": 2.19, "cell_moment_muB": 0, "gap_between_the_cells_levels_at_Γ_eV": {"r²SCAN+rVV10": 3.36, "HSE06+D3(BJ)": 4.17}, "about": "The cell holds two opposed boundaries, 9.7 Å apart. Its sides were relaxed beforehand in another program (our DFT code), and scaled to this lattice constant. The second boundary has the other element's like bonds, and the gap can be its."}, "free_atom_moment_muB": {"r²SCAN+rVV10": 2.0, "HSE06+D3(BJ)": 2.0, "rev-vdW-DF2": 2.0, "RPBE+D3(0)": 2.0}, "outcome": "In r²SCAN+rVV10 the top lies 2.7 eV over the free atom, so a landed atom leaves the sheet more easily than it passes, unless leaving has as high a barrier, which wasn't calculated. ", "energies": {"barrier_from_above_eV": {"r²SCAN+rVV10": 4.07, "HSE06+D3(BJ)": 4.26, "rev-vdW-DF2": 3.84, "RPBE+D3(0)": 3.67}, "barrier_from_below_eV": {"r²SCAN+rVV10": 4.07, "HSE06+D3(BJ)": 4.25, "rev-vdW-DF2": 3.84, "RPBE+D3(0)": 3.67}, "binding_energy_eV": {"r²SCAN+rVV10": 1.38, "HSE06+D3(BJ)": 1.24, "rev-vdW-DF2": 1.58, "RPBE+D3(0)": 1.46}, "top_over_the_free_atom_eV": {"r²SCAN+rVV10": 2.68, "HSE06+D3(BJ)": 3.02, "rev-vdW-DF2": 2.25, "RPBE+D3(0)": 2.2}, "deepest_minimum_over_an_adatom_on_the_perfect_sheet_eV": {"r²SCAN+rVV10": -0.94, "HSE06+D3(BJ)": -0.76, "rev-vdW-DF2": -0.91, "RPBE+D3(0)": -1.06}, "top_over_an_adatom_on_the_perfect_sheet_eV": {"r²SCAN+rVV10": 3.13, "HSE06+D3(BJ)": 3.5, "rev-vdW-DF2": 2.92, "RPBE+D3(0)": 2.61}}, "agreement": {"barrier_from_above": "The 4 functionals span 0.59 eV (14% of r²SCAN+rVV10's value), and agree on the sign.", "binding_energy": "The 4 functionals span 0.34 eV (25% of r²SCAN+rVV10's value), and agree on the sign.", "top_over_the_free_atom": "The 4 functionals span 0.82 eV (31% of r²SCAN+rVV10's value), and agree on the sign."}, "with_tighter_settings": {"about": "r²SCAN+rVV10's energies over the free guest and the empty sheet, in eV, repeated at 600 eV with a finer grid and most metals' harder datasets.", "landing_from_above": {"usual": -1.382, "tighter": -1.376}, "landing_from_below": {"usual": -1.381, "tighter": -1.375}, "top_of_the_path": {"usual": 2.684, "tighter": 2.692}}, "the_guest's_vibrations_per_cm": {"about": "Harmonic, and negative where imaginary. The sheet is held still, so the top's lowest, which is taken as the one along the path, can be real. Those under about 100, or 200 for H, are within the noise.", "at_the_landing_from_above": [139, 272, 316], "at_the_top": [-161, 283, 406]}, "what_zero_point_energy_would_add_to_the_barrier_eV": 0.0, "rates": {"about": "Passages a second of an atom at the upper landing, by harmonic transition-state theory with no tunnelling: the prefactor times exp(−barrier/kT). The prefactor has only the guest's own vibrations and zero-point energy, with the sheet held still and soft or imaginary modes taken as at least 50 cm⁻¹, so it's rough, by a factor of ten or more. It leaves out getting away on the far side, and the atom's leaving, pairing or etching the sheet by easier ways.", "at_25_C": {"log10_of_the_prefactor_per_s": 12.5, "log10_of_the_rate_per_s": {"r²SCAN+rVV10": -56.3, "HSE06+D3(BJ)": -59.5, "rev-vdW-DF2": -52.4, "RPBE+D3(0)": -49.6}, "spread_in_decades": 10.0}, "at_400_C": {"log10_of_the_prefactor_per_s": 12.5, "log10_of_the_rate_per_s": {"r²SCAN+rVV10": -18.0, "HSE06+D3(BJ)": -19.4, "rev-vdW-DF2": -16.3, "RPBE+D3(0)": -15.0}, "spread_in_decades": 4.4}}, "landing_from_above": {"height_A": 1.91, "nearest_neighbours_A": {"N": [1.83, 1.83]}, "moment_in_the_guest's_paw_sphere_muB": 0.0, "guest_bader_charge_e": 0.73, "largest_move_of_a_sheet_atom_A": 2.83, "sheet_bonds_opened": ["N–N from 1.43 to 2.59 Å"], "cell_moment_muB": 0, "gap_between_the_cells_levels_at_Γ_eV": {"r²SCAN+rVV10": 3.43, "HSE06+D3(BJ)": 4.24}}, "landing_from_below": {"height_A": -1.91, "nearest_neighbours_A": {"N": [1.83, 1.83]}, "moment_in_the_guest's_paw_sphere_muB": 0.0, "guest_bader_charge_e": 0.73, "largest_move_of_a_sheet_atom_A": 1.14, "sheet_bonds_opened": ["N–N from 1.43 to 2.59 Å"], "cell_moment_muB": 0, "gap_between_the_cells_levels_at_Γ_eV": {"r²SCAN+rVV10": 3.43, "HSE06+D3(BJ)": 4.24}}, "top_of_the_path": {"height_A": 0.3, "nearest_neighbours_A": {"N": [1.86, 1.93, 2.0], "B": [1.93]}, "moment_in_the_guest's_paw_sphere_muB": 0.0, "guest_bader_charge_e": 0.54, "largest_move_of_a_sheet_atom_A": 3.17, "sheet_bonds_opened": ["N–N from 1.43 to 2.68 Å", "B–N from 1.48 to 2.98 Å"], "cell_moment_muB": 0, "gap_between_the_cells_levels_at_Γ_eV": {"r²SCAN+rVV10": 2.43, "HSE06+D3(BJ)": 3.31}, "energy_of_deforming_the_sheet_alone_eV": 9.25}, "path": {"about": "From above to below, in r²SCAN+rVV10 on the quicker settings. Energies count from the landing from above, and the images' include the smearing's entropy. Images are only roughly relaxed, on springs, and can lie a few per cent over a saddle. Of two humps in a hop that mirror each other only one was climbed.", "steps": [{"minimum_eV": 0.0, "height_A": 1.91, "nearest_neighbours_A": {"N": [1.83, 1.83]}}, {"hop": "not climbed, as it looked far lower than the highest"}, {"minimum_eV": 2.54, "height_A": 1.2, "nearest_neighbours_A": {"N": [1.84, 1.95], "B": [2.07]}}, {"hop": "climbed", "top_eV": 4.04, "images_height_A": [1.2, 0.81, 0.3, -0.28, -0.58, -0.74, -0.82, -0.89, -1.09, -1.38, -1.68, -1.82, -1.87, -1.91], "images_eV": [2.54, 3.0, 4.04, 3.58, 3.52, 3.57, 3.59, 3.55, 3.27, 2.87, 1.56, 0.74, 0.17, 0.0], "images_cell_moment_muB": [0.0, 0.0, 0.0, 0.0, 0.0, 0.0, 0.0, 0.0, 0.0, 0.0, 0.0, 0.0, 0.0, 0.0], "its_dips_relaxed": [{"minimum_eV": 3.47, "height_A": -0.66, "nearest_neighbours_A": {"N": [1.88, 1.9, 2.1], "B": [2.0]}}]}, {"minimum_eV": 0.0, "height_A": -1.91, "nearest_neighbours_A": {"N": [1.83, 1.83]}}], "crosses_this_far_from_the_axis_A": 0.5}, "structures": {"about": "Cartesian positions in Å, from r²SCAN+rVV10, of the guest and then of 30 of the sheet's atoms about its way.", "cell": [[13.247, 0.0, 0.0], [0.0, 19.329, 0.0], [0.0, 0.0, 14.0]], "empty": ["N -3.32 2.40 -0.70", "B -2.83 1.11 -0.95", "B -5.09 0.00 -0.81", "N -1.46 0.72 -0.90", "N 0.97 1.36 -0.64", "B -0.44 1.68 -0.65", "N 5.16 -0.72 -0.90", "B -0.01 4.13 -0.19", "N -0.94 3.06 -0.45", "B -2.35 3.40 -0.41", "N 1.41 3.85 -0.25", "B 1.87 2.52 -0.55", "B 3.79 -1.11 -0.94", "B -2.35 -3.40 -0.41", "B -4.75 -2.52 -0.54", "N 3.30 2.40 -0.70", "N -0.94 -3.06 -0.45", "N 2.93 0.00 -1.08", "B 3.79 1.11 -0.95", "B -0.01 -4.13 -0.19", "N -1.46 -0.72 -0.90", "B -0.44 -1.68 -0.65", "N 0.97 -1.36 -0.64", "B 1.53 0.00 -0.81", "N 1.41 -3.85 -0.25", "B 1.87 -2.52 -0.54", "N 3.30 -2.40 -0.70", "N -3.32 -2.40 -0.70", "B -2.83 -1.11 -0.95", "N -3.70 0.00 -1.08"], "landing_from_above": ["Se -1.01 0.00 3.08", "N -3.31 2.34 0.65", "B -2.83 1.21 1.37", "B -5.01 0.00 0.93", "N -1.47 1.29 1.87", "N 0.91 1.40 0.90", "B -0.46 1.89 1.03", "N 5.16 -0.71 0.95", "B 0.00 4.13 0.07", "N -0.94 3.09 0.37", "B -2.36 3.38 0.31", "N 1.40 3.84 0.22", "B 1.85 2.52 0.63", "B 3.77 -1.11 1.03", "B -2.36 -3.38 0.31", "B -4.73 -2.48 0.47", "N 3.29 2.39 0.75", "N -0.94 -3.09 0.38", "N 2.90 0.00 1.20", "B 3.77 1.11 1.02", "B 0.00 -4.13 0.07", "N -1.47 -1.29 1.87", "B -0.46 -1.89 1.04", "N 0.91 -1.40 0.91", "B 1.47 0.00 1.07", "N 1.40 -3.84 0.22", "B 1.85 -2.53 0.63", "N 3.29 -2.39 0.75", "N -3.31 -2.34 0.65", "B -2.83 -1.21 1.37", "N -3.63 0.00 1.43"], "landing_from_below": ["Se -1.01 0.00 -3.08", "N -3.31 2.35 -0.66", "B -2.83 1.21 -1.38", "B -5.01 0.00 -0.94", "N -1.47 1.29 -1.88", "N 0.91 1.40 -0.91", "B -0.46 1.89 -1.04", "N 5.16 -0.72 -0.96", "B 0.00 4.13 -0.07", "N -0.94 3.09 -0.38", "B -2.36 3.38 -0.32", "N 1.40 3.84 -0.22", "B 1.85 2.53 -0.63", "B 3.77 -1.11 -1.03", "B -2.36 -3.38 -0.31", "B -4.73 -2.48 -0.47", "N 3.29 2.39 -0.75", "N -0.94 -3.09 -0.38", "N 2.90 0.00 -1.20", "B 3.77 1.11 -1.02", "B 0.00 -4.13 -0.07", "N -1.47 -1.29 -1.88", "B -0.46 -1.89 -1.04", "N 0.91 -1.40 -0.91", "B 1.47 0.00 -1.07", "N 1.40 -3.85 -0.22", "B 1.85 -2.53 -0.63", "N 3.29 -2.39 -0.75", "N -3.31 -2.35 -0.66", "B -2.83 -1.21 -1.38", "N -3.63 0.00 -1.43"], "top_of_the_path": ["Se -0.07 -0.35 1.79", "N -3.22 2.40 0.68", "B -2.66 1.15 1.20", "B -4.95 -0.02 0.88", "N -1.26 1.15 1.56", "N 1.05 1.95 1.30", "B -0.39 2.19 1.20", "N 5.06 -0.71 0.96", "B 0.05 4.37 0.18", "N -0.89 3.40 0.63", "B -2.32 3.52 0.40", "N 1.48 4.12 0.26", "B 1.99 2.90 0.77", "B 3.65 -1.07 1.21", "B -2.48 -3.70 0.89", "B -4.77 -2.57 0.69", "N 3.38 2.55 0.74", "N -1.11 -3.73 1.36", "N 2.87 0.16 1.39", "B 3.80 1.22 1.02", "B -0.07 -4.52 0.74", "N -1.52 -1.44 2.19", "B -0.63 -2.58 1.99", "N 0.73 -2.16 2.06", "B 1.55 0.66 1.55", "N 1.34 -4.17 0.83", "B 1.77 -2.87 1.36", "N 3.18 -2.44 1.13", "N -3.38 -2.55 1.09", "B -2.81 -1.30 1.54", "N -3.52 -0.05 1.26"]}, "run_times": ["r²SCAN+rVV10 relaxations of the perfect sheet's unit in VASP, at eight lattice constants (2 atoms): 412 s on 8 vCPUs (AMD EPYC).", "r²SCAN+rVV10 relaxation in VASP, with any trials of other spin states, 16 runs (96 to 97 atoms): 945 to 14,659 s each on 16 vCPUs (AMD EPYC, Intel Xeon).", "a search for resting places and paths, by the learned potential PET-MAD-S 1.6 (97 atoms): 2,294 s on 8 vCPUs (AMD EPYC).", "r²SCAN+rVV10 relaxation of one image across its path, in VASP, 12 runs (97 atoms): 714 to 1,594 s each on 16 vCPUs (AMD EPYC, Intel Xeon).", "r²SCAN+rVV10 search for a saddle in VASP, with the guest's vibrations and any trials of other spin states there (97 atoms): 3,933 s on 16 vCPUs (AMD EPYC).", "single points in VASP, with any trials of other spin states, by r²SCAN+rVV10, rev-vdW-DF2, RPBE+D3(0), 4 runs (96 to 97 atoms): 620 to 2,139 s each on 16 vCPUs (AMD EPYC, Intel Xeon).", "single points in VASP, with any trials of other spin states, by r²SCAN+rVV10, HSE06+D3(BJ), 4 runs (96 to 97 atoms): 684 to 890 s each on 32 vCPUs (AMD EPYC, Intel Xeon).", "single points in VASP, with any trials of other spin states, by r²SCAN+rVV10, 5 runs (1 to 97 atoms): 355 to 779 s each on 32 vCPUs (AMD EPYC, Intel Xeon).", "single points in VASP, with any trials of other spin states, by r²SCAN+rVV10 (96 atoms): 5,045 s on 16 vCPUs (AMD EPYC).", "the guest's vibrations by finite differences, in r²SCAN+rVV10, in VASP (97 atoms): 944 s on 16 vCPUs (AMD EPYC).", "single points in VASP, with any trials of other spin states, by r²SCAN+rVV10, rev-vdW-DF2, RPBE+D3(0) (1 atoms): 541 s on 8 vCPUs (AMD EPYC).", "single points in VASP, with any trials of other spin states, by r²SCAN+rVV10, HSE06+D3(BJ) (1 atoms): 459 s on 8 vCPUs (AMD EPYC).", "single points in VASP, with any trials of other spin states, by r²SCAN+rVV10 (1 atoms): 141 s on 8 vCPUs (AMD EPYC)."]}